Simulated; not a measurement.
{"formula": "Mn3SbTe3", "space_group": "P6_3/m", "property": "Bader charges", "method": {"name": "r²SCAN+rVV10, with Bader's analysis of the density", "program": "our DFT code", "known_error": "In our tests on over 100 crystals, our DFT code's and VASP's mean charges of an element differed by 0.01 e in the median, and by about 0.3 e at most, in perchlorates, where our DFT code's match a calculation with all the electrons."}, "notes": ["A Bader charge is not an oxidation state: in a salt it's usually smaller, and in an alloy it also counts how the atoms share the space.", "Our own script averages the atoms' charges, and gives any maximum of the density on a bond between two like atoms of a non-metal or metalloid to those atoms.", "Electrons between the atoms, as in an electride, count as an atom's unless the density has a maximum there.", "The values leave out spin–orbit coupling.", "The remaining notes are on the crystal's structure and ground state.", "r²SCAN+rVV10 can give a metal moments that are too large, or that the real one lacks, and can choose the wrong order.", "r²SCAN's large moments on Mn made several metals' volumes over 5% too large in our tests."], "caution": "The crystal's structure or ground state is in some doubt; see the notes after the results.", "values": {"mean_charges_e": {"Mn": 0.84, "Sb": -0.42, "Te": -0.7}, "mean_basin_volumes_Å3": {"Mn": 13.1, "Sb": 28.6, "Te": 37.1}}, "structure": {"cell": {"a": 10.388, "c": 4.027}, "sites": [["Mn", "6h", 0.4829, 0.1198, 0.25], ["Sb", "2c", "1/3", "2/3", 0.25], ["Te", "6h", 0.3512, 0.2946, 0.25]], "relaxed_in": "r²SCAN+rVV10", "starting_structure": "a calculated one, made by putting other elements into a structure from the Materials Project or the Crystallography Open Database and relaxing it with the learned potential PET-OMat"}, "ground_state": {"method": "r²SCAN+rVV10", "program": "our DFT code", "energy_above_hull_meV_per_atom": 127, "magnetic_order": "antiferromagnetic"}, "notes_on_the_results": {"notes": ["The basins leave out 5% of the cell, where the density is under 0.001 electrons per bohr³.", "The remaining notes are on the crystal's structure and ground state.", "Against the structure on which the magnetic orders were first compared, the lowest one's relaxation strains the crystal by up to 1.7% and shifts atoms by up to 0.12 Å."]}, "run_times": {"this_property": ["Our DFT code, r²SCAN+rVV10 single point with Bader charges (14 atoms, 300 k-points, spin-polarised): 90 s on 16 vCPUs (AMD EPYC)."]}}